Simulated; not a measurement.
{"formula": "ZnS", "space_group": "F-43m", "property": "point defect", "of": {"defect": "H on S's site"}, "method": {"name": "HSE06 supercell at one k-point, with the atoms relaxed from where r²SCAN left them after a search in PBEsol, and corrected for its size, with r²SCAN's changes of energy in a larger supercell of 128 atoms", "program": "VASP 6.6.1, with our DFT code for the band gap and the permittivities, and pydefect 0.10.1 for the correction", "known_error": "This sort of defect wasn't checked systematically, but donors' levels deeper than 0.1 eV were 0.3 eV from measured ones on average, and anion vacancies' 0.5 eV; those tests had no larger supercell and no relaxation in the hybrid. This method failed a later check on impurities of many sorts, though it would have passed without the cases in Ge. It missed 11 of 52 measured levels, and we allowed at most a fifth. With each missed one put at a band edge, it was off by 17% of the gap on average, and a guess of mid-gap by 24%. That leaves out 54 more, which it hadn't settled or hadn't been run for. Of the 33 in hosts other than Ge it missed 2, and was off by 9%, against that guess's 24%."}, "notes": ["Only the nearest neighbours are listed, so longer bonds may be left out.", "The remaining notes are on the crystal's structure and ground state.", "The gap in r²SCAN is typically 20 to 30% too narrow, by our tests."], "caution": "Some of these results are doubtful; see the notes after them.", "values": {"host_band_gap_eV": 3.37, "stable_charges": [1, -1], "transition_levels": [{"charges": "+1/-1", "above_valence_band_eV": 2.57, "below_conduction_band_eV": 0.8}]}, "structure": {"cell": {"a": 5.39}, "sites": [["Zn", "4a", 0, 0, 0], ["S", "4c", 0.25, 0.25, 0.25]], "relaxed_in": "r²SCAN", "starting_structure": "a measured one from the Crystallography Open Database"}, "ground_state": {"method": "r²SCAN", "program": "our DFT code", "energy_above_hull_meV_per_atom": 0, "magnetic_order": "none"}, "notes_on_the_results": {"notes": ["Charges from +1 to −3 were calculated, in a supercell of 54 atoms whose images lie 11.4 Å apart. There, at one mean-value k-point, away from Γ, VASP relaxed 20 defect structures with PBEsol, and then, with r²SCAN, the best at each charge that the defect held. A relaxation stops, often at its first step in the second functional, once it is predicted to gain under 4 meV more in the first or 8 meV in the second, and that gain is counted. One that runs out of steps may have up to 50 meV left. The size correction (after Kumagai and Oba) uses a static permittivity of 8.5.", "VASP then relaxed the perfect cell and six of the defect's structures in HSE06, on the same lattice. The perfect cell's atoms hardly moved. The valence-band top is the perfect cell's highest level, moved by r²SCAN's step from its k-point to the true top, and the gap of 3.4 eV is HSE06's by our DFT code.", "With r²SCAN, VASP also relaxed the states that are stable or nearly so in a larger supercell, of 128 atoms whose images lie 15.2 Å apart, and corrected them likewise. That changed their energies by 0.00 eV at +1, −0.01 eV at 0 and −0.02 eV at −1. HSE06 wasn't run in that cell, and its energies at those charges are given the same changes.", "As the Fermi level rises through the gap, the defect's charge goes from +1 to −1. (+1/−1) lies 2.57 eV above the valence-band top and 0.80 eV below the conduction-band bottom. It takes more than one electron at once (negative U), and there the charge 0 lies 0.36 eV higher.", "Counting from the valence-band top, the study from r²SCAN's energies, in the same gap, has (+1/−1) at 2.47 eV.", "At a charge of +1, it has 2 Zn at 1.82 Å, where S had 4 Zn at 2.33 Å (of which 2 Zn are now 3.27 Å away), and lies 0.6 Å off the site. At a charge of −1, it has 2 Zn at 1.67 to 1.73 Å, where S had 4 Zn at 2.33 Å (of which 2 Zn are now 2.91 to 2.98 Å away), and lies 1.3 Å off the site, and 2 Zn atoms have moved 0.6 to 0.8 Å towards the defect's site.", "The defect's own relaxation in HSE06 gained 0.01 eV at +1, 0.01 eV at 0, 0.00 eV at −1, 0.01 eV at −2 and 0.03 eV at −3.", "The following capture's numbers are only for information, and aren't settled, since one of its two states isn't counted as stable. At a charge of −1 the defect can capture a hole from the valence-band top, which frees 2.21 eV. The atoms then move, by 5.8 amu^½ Å in mass-weighted distance, and give 0.87 eV to phonons, so the emission peaks at 1.34 eV. Of that relaxation, 0.12 eV is the correction for the cell's size, mostly for the ions' polarisation beyond it. The motion and its forces are only those within the cell. By the forces that set off that motion, the phonons' mean energy is 45 meV, and so the Huang–Rhys factor is 20. That makes the band 0.46 eV wide at half its height in the cold, and 0.56 eV at 300 K. The two states' parabolas cross 0.51 eV up, which is the classical barrier to capture without light. Any error in HSE06's gap passes into these energies. This capture is at the level (0/−1), 2.21 eV above the valence-band top and 1.16 eV below the conduction-band bottom. That isn't among the levels above, since the state at a charge of 0 misses being stable by 0.36 eV where it comes nearest. In that state, with one unpaired electron and 50% of the atoms' spin on two Zn, it has 2 Zn at 1.74 to 1.78 Å, where S had 4 Zn at 2.33 Å (of which 2 Zn are now 2.94 Å away), and lies 0.9 Å off the site.", "HSE06 often makes so wide a gap too narrow, by a few tenths of an eV or, in the widest, by over 2 eV, so levels may lie further from one edge or both than is given, and one just inside the true gap may be missed.", "The functionals r²SCAN, HSE06 and DD-RSH-CAM agree that this defect can turn positive (a donor level) or negative (an acceptor level), and that it is stable at a charge of +1 and −1. A level counts here however deep it is, and needn't dope the crystal. The one level that can be compared is (+1/−1): r²SCAN, HSE06 and DD-RSH-CAM put it 74%, 76% and 75% of the way up their gaps, and differ by 2% of the gap. These results aren't independent: each hybrid starts from r²SCAN's structures and spins and tries no other charge, and r²SCAN takes HSE06's band edges.", "Across a series of dopants on S's site in this crystal, r²SCAN, HSE06 and DD-RSH-CAM mostly agree on the trend of the levels that all three give as values. Among 5 dopants, 12 pairs of those levels have the same charges and lie at least 5% of the gap apart in some functional, and all three put 11 of these pairs in the same order. That leaves out any level that one of them doesn't settle, on which they may agree less."]}, "run_times": {"this_property": ["Our DFT code, r²SCAN single point (2 atoms, 6×6×6 k-mesh): 4 s on 4 vCPUs (AMD EPYC).", "Our DFT code, HSE06 single point (2 atoms, 6×6×6 k-mesh): 4 s on 16 vCPUs (AMD EPYC).", "Our DFT code, r²SCAN single point with band energies (2 atoms, 432 k-points, bands at 4 k-points): 3 s on 4 vCPUs (AMD EPYC).", "Our DFT code, r²SCAN DFPT Γ-point phonons, permittivity and Born charges with their ground state (2 atoms, 7×7×7 k-mesh, further k-points of its own for the field's response): 7 s on 4 vCPUs (AMD EPYC).", "pydefect, finite-size charge corrections, 33 runs: 1 to 4 s each on 4 vCPUs (AMD EPYC), summing to 75 s.", "Its runs, timed or not, include those on the perfect crystal, and the semilocal search for the defect's structures."]}}